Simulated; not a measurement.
{"formula": "CeSn3", "space_group": "Pm-3m", "property": "the elastic constants, and the bulk, shear and Young's moduli", "method": {"name": "small strains, starting from the crystal as relaxed in revPBE+D3", "program": "our DFT code", "run_in": "revPBE+D3", "as_run": ["Our DFT code strained the relaxed crystal, in revPBE+D3."], "in_general": "The cell is strained slightly along each independent direction, its atoms are relaxed, and the elastic constants are read from the stresses, in the ground state's own method and magnetic order. The moduli are Hill's means for a dense polycrystal at 0 K. They say how a perfect crystal gives at first, and nothing of when it yields or breaks. Our DFT code, VASP or ABINIT gives the forces and stresses, and our own scripts fit the constants to them. Outside our DFT code they also relax the atoms, and they correct VASP's stress for its cutoff."}, "notes": ["Our DFT code strained the relaxed crystal, in revPBE+D3."], "structure": {"cell": {"a": 4.629}, "sites": [["Ce", "1a", 0, 0, 0], ["Sn", "3c", 0, 0.5, 0.5]], "relaxed_in": "revPBE+D3", "starting_structure": "a measured one from the Crystallography Open Database"}, "values": {"bulk_modulus_in_GPa": 69, "shear_modulus_in_GPa": 41, "Young's_modulus_in_GPa": 102}, "notes_on_the_results": {"notes": ["Elastic constants in GPa (atoms relaxed under strains of about 2%): C₁₁ = 108, C₁₂ = 49.2, C₄₄ = 50.8.", "A polycrystal, by Hill's mean: bulk modulus 68.7 GPa, shear modulus 40.6 GPa, Young's modulus 102 GPa, Poisson's ratio 0.25."]}, "run_times": {"this_calculation": ["Our DFT code, revPBE+D3 relaxation in a fixed cell for the elastic constants, 3 runs (8 atoms, 11×11×11 k-mesh, spin-polarised, 1 step): 17 to 42 s each on 16 vCPUs, summing to 93 s."]}}